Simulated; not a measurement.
{"formula": "ZnMnBr4", "space_group": "R-3m", "property": "orbital make-up of the electronic states", "method": {"name": "r²SCAN+U+rVV10 (U = 1.7 eV on Mn), with Löwdin's projections of the states", "program": "our DFT code", "known_error": "In our tests on eleven compounds of Cr to Ni, VASP's U, which acts on other orbitals than our DFT code's, gave the d states 1 to 9 points more of the valence edge, in one made the lowest empty state another band's, and moved the d states' centre up by up to 0.4 eV and the anion's p down by up to 0.6 in the five where those were compared, while another choice of orbitals often changes a share by 10 to 60% of itself."}, "notes": ["Our DFT code projects the states on free atoms' orbitals, made orthogonal by Löwdin's method, and our own script averages over energy, so counts and shares are approximate.", "A shell's centre is the mean energy of the middle 80% of its filled states, over all its element's atoms, and its marks are the means around their 10% and 90% points. Its count includes its share of the bonds, so a formally empty shell has one too.", "In our tests against measurement (in arXiv:1505.05245 and arXiv:2007.11150), r²SCAN put the d states of Zn and Cd 1.6 to 3.2 eV too high.", "Energies are from the valence-band top, and states are counted down to −12 eV, or −17 for Zn 3d and Br 4p. A shell may have gaps between its marks, so its centre is a mean and needn't be a level. Weight in a distant band can pull a mark far out, and the centre too.", "The U lowers the filled states of the shell that it acts on and raises the empty ones, so these figures depend on its size.", "The shares of the highest filled and the lowest empty state are means over any states that are degenerate with them. Those within 0.3 eV can differ, since a flatter band nearby can outweigh that state.", "These states are calculated without spin–orbit coupling, which would split Br 4p.", "The remaining notes are on the crystal's structure and ground state.", "In our tests on five chlorides and bromides, the gap in r²SCAN with a U was up to 1.5 eV too narrow.", "r²SCAN+U+rVV10 can choose the wrong magnetic order, or give one to a crystal that really has none."], "caution": "Some of these results are doubtful; see the notes after them.", "values": {"filled_shells": {"Zn 3d": {"electrons_per_atom": 10.0, "centre_eV": -5.99, "lower_mark_eV": -6.2, "upper_mark_eV": -5.6}, "Mn 3d": {"electrons_per_atom": 5.2, "centre_eV": -3.2, "lower_mark_eV": -4.2, "upper_mark_eV": -1.0}, "Br 4p": {"electrons_per_atom": 5.6, "centre_eV": -2.2, "lower_mark_eV": -4.2, "upper_mark_eV": -0.7}}, "shares_within_0.3_eV_of_the_valence_band_top_percent": {"Br 4p": 76, "Mn 3d": 23, "the rest": 1}, "shares_within_0.3_eV_of_the_conduction_band_bottom_percent": {"Br 4p": 27, "Mn 3d": 4, "the rest": 69}, "shares_of_the_highest_filled_state_percent": {"Br 4p": 76, "Mn 3d": 23, "the rest": 1}, "shares_of_the_lowest_empty_state_percent": {"Br 4p": 27, "Mn 3d": 3, "the rest": 69}}, "structure": {"cell": {"a": 3.787, "c": 37.467}, "sites": [["Zn", "3a", 0, 0, 0], ["Mn", "3b", 0, 0, 0.5], ["Br", "6c", 0, 0, 0.208], ["Br", "6c", 0, 0, 0.3721]], "relaxed_in": "r²SCAN+U+rVV10 (U = 1.7 eV on Mn)", "starting_structure": "a calculated one, made by putting other elements into a structure from the Materials Project or the Crystallography Open Database and relaxing it with the learned potential PET-OMat"}, "ground_state": {"method": "r²SCAN+U+rVV10", "program": "our DFT code", "energy_above_hull_meV_per_atom": 25, "magnetic_order": "antiferromagnetic"}, "notes_on_the_results": {"notes": ["The rest of the states lies in shells that aren't named, such as most elements' outer s, or in no orbital, as between the atoms. At the conduction-band bottom it is so large that the named shells are a poor description. Most metals' empty p shells aren't projected on, so their neighbours' counts and shares take in part of that weight.", "The remaining notes are on the crystal's structure and ground state.", "In its magnetic order, a distortion shifts atoms by up to 0.01 Å, which is averaged out in the structure that is given."]}, "run_times": {"this_property": ["Our DFT code, r²SCAN+U+rVV10 single point with density of states (24 atoms, 4×4×4 k-mesh, 576-point k-mesh for the density of states, spin-polarised): 3.0 min on 16 vCPUs (Intel Xeon)."]}}